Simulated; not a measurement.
{"formula": "Pd2SnSi", "space_group": "P2_1/m", "property": "optical response and colour of a metal", "method": {"name": "r²SCAN", "program": "dft", "known_error": "In our tests on 21 metals, its reflectance near 633 nm missed the measured one by 4 percentage points in the median, but by 19 to 28 in copper, TiN and AuAl₂, and in an earlier test by 38 in VN."}, "notes": ["The spectrum is that of independent particles, without local fields or spin–orbit coupling. The free electrons' damping isn't calculated, but taken as 0.1 eV. The transitions between bands are smeared by 0.1 eV, and their lifetimes, which would smooth peaks and dips, are left out.", "A reflectance is a flat surface's at normal incidence, and the colour is that of its mirror reflection in daylight. They and ε are means over polarisations. The film is free-standing and has that mean ε, and the sunlight is AM1.5G. The sphere is far smaller than the wavelength, and a value for a range is a mean over photon energy.", "The lowest plasmon is taken as the first energy at which ε₁ rises through zero with an ε₂ under 2, or under 5 if that zero is sharp. The strongest peak of energy loss can lie far higher. Over 8 eV ε₁ often grazes zero, so the plasmon can be many eV wide, and another zero could have counted. Its energy hasn't been tested against measurement.", "The remaining notes are on the crystal's structure and ground state.", "r²SCAN puts grey tin, the reference for Sn, about 0.1 eV per atom too far below white tin, the metal (against the real difference in Mehl et al., arXiv:2010.07168). So a metal's formation energy can be about 0.1 eV too high for each Sn atom, as our fit to measured intermetallics also finds, with a wide scatter. That changes its energy above the hull only where elemental Sn is a competing phase."], "values": {"unscreened_plasma_energy_of_free_electrons_eV": 5.45, "least_unscreened_plasma_energy_over_polarisations_eV": 5.0, "polarisation_of_plasmon_and_onset": "in the direction in which the crystal conducts best", "lowest_plasmon_eV": 16.67, "interband_onset_eV": null, "reflectance_percent": {"450 nm": 51, "550 nm": 56, "633 nm": 57, "650 nm": 57}, "permittivity_at_633_nm": {"ε1": -3.1, "ε2": 20}, "interband_ε2": {"0.5 eV": 42, "0.75 eV": 35, "1 eV": 29, "1.25 eV": 25, "1.5 eV": 22, "2 eV": 19, "3 eV": 14, "5 eV": 7.4}, "plasmonic_quality_−ε1/ε2_at_633_nm": 0.16, "colour_CIELAB": {"L*": 79, "a*": -1, "b*": 4, "C*": 4}, "sunlight_absorbed_by_an_opaque_piece_percent": 39, "daylight_through_a_10_nm_film_percent": 24, "width_of_hyperbolic_range_eV": 0.0, "absorption_of_a_small_sphere_in_water_um2_per_um3": {"400 to 700 nm": 15, "700 to 1350 nm": 5.7}, "mean_interband_ε2_from_800_to_2500_nm": 30}, "structure": {"cell": {"a": 5.802, "b": 3.678, "c": 6.506, "beta": 90.04}, "sites": [["Pd", "2e", 0.0078, 0.25, 0.2401], ["Pd", "2e", 0.4884, 0.25, 0.3284], ["Sn", "2e", 0.2981, 0.25, 0.9166], ["Si", "2e", 0.8015, 0.25, 0.5748]], "relaxed_in": "r²SCAN", "starting_structure": "a calculated one from the Open Quantum Materials Database"}, "ground_state": {"method": "r²SCAN", "program": "dft", "energy_above_hull_meV_per_atom": 33, "magnetic_order": "none"}, "notes_on_the_results": {"notes": ["The free electrons' plasma energy is 5.45 eV (6.0 along b, 5.3 at 35° from a and 5.0 at 35° from c). The plasmon is given for light polarised in the direction in which the crystal conducts best. With the transitions between bands, the lowest plasmon lies at 16.67 eV, where that polarisation's ε₁ rises through zero and ε₂, with the free electrons' part, is 0.95.", "For light polarised in the direction in which the crystal conducts best, the ε₂ of the transitions between bands is already over 1 at 0.3 eV, the lowest energy that is looked at, so no onset is given. A clear window, in which it stays under 1 just above the plasmon, is looked for only where the plasmon lies under 5 eV.", "At 633 nm, by axis, ε is −9.8 + 23i along b, −4.9 + 20i nearly perpendicular to the ab plane and 5.4 + 17i at 5° from a. Depending on the polarisation, the reflectance runs from 47 to 65%, a contrast of 18 points.", "The absorption of a small sphere of it in water has no strong, clear peak between 0.5 and 5 eV, but rises to 68 μm² per μm³ by 5 eV. The sphere's plasmon needs ε₁ near −3.5 and a small ε₂.", "From 1.41 eV to 3.19 eV, ε₁ is negative for one polarisation and positive for another. But to count as hyperbolic it has to be larger in size than ε₂ in both, and no such range is 0.05 eV wide. Within that stretch it comes nearest at 2.72 eV, where ε is −5.5 + 12i along b and 5.6 + 16i at 18° from a."]}, "run_times": {"this_property": ["r²SCAN single point with independent-particle optics (8 atoms, 432 k-points, 216-point k-mesh for the optics, 118 bands, k·p interpolation between the k-points): 2.7 min on 4 vCPUs (Intel Xeon)."]}}